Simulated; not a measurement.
{"formula": "Tl3Mn2HfSe6", "space_group": "C2/m", "property": "plasma frequency and Fermi velocity", "method": {"name": "r²SCAN+rVV10", "program": "The DFT code and BoltzTraP2 26.3.1", "known_error": "In our tests on 28 metals, its plasma frequencies missed the measured ones by 13% in the median and were mostly too high, most of all in the magnets Fe and FeSn, at 1.7 and 2.6 times the measured."}, "notes": ["BoltzTraP2 interpolated the bands from 1488 irreducible k-points. The sums over the Fermi surface are at 300 K, without spin–orbit coupling. The plasma frequency is Drude's, unscreened. All electrons are taken to have one mean free path λ, which isn't calculated. Correlations that make electrons heavier are left out.", "These are the figures of the magnetic order that is given, and can change much with that order.", "The remaining notes are on the crystal's structure and ground state.", "Without a U, r²SCAN+rVV10 can turn an insulating sulfide or selenide with moments into a metal, as r²SCAN did GaV₄S₈ in our tests, though most such metals had no gap in HSE06 either.", "r²SCAN+rVV10 can give a metal moments that are too large, or that the real one lacks, and can choose the wrong order."], "values": {"plasma_frequency_eV": 1.8, "rms_fermi_velocity_1e5_m_per_s": 3.12, "resistivity_times_mean_free_path_1e-16_ohm_m2": 52.8, "lowest_plasma_frequency_eV": 1.41, "highest_plasma_frequency_eV": 2.2, "resistivity_times_mean_free_path_along_best_axis_1e-16_ohm_m2": 39.5, "resistivity_times_mean_free_path_along_worst_axis_1e-16_ohm_m2": 75.5, "spin_polarisation_of_current_percent": 53}, "structure": {"cell": {"a": 6.73, "b": 11.673, "c": 7.846, "beta": 106.51}, "sites": [["Tl", "2a", 0, 0, 0], ["Tl", "4g", 0, 0.3356, 0], ["Mn", "4h", 0, 0.167, 0.5], ["Hf", "2d", 0, 0.5, 0.5], ["Se", "4i", 0.2314, 0, 0.6945], ["Se", "8j", 0.2315, 0.3333, 0.6946]], "relaxed_in": "r²SCAN+rVV10", "starting_structure": "a calculated one from the Alexandria database"}, "ground_state": {"method": "r²SCAN+rVV10", "program": "dft", "energy_above_hull_meV_per_atom": 16, "magnetic_order": "ferromagnetic"}, "notes_on_the_results": {"notes": ["The plasma frequency is 2.20 eV at 3° from the normal to the ab plane, 1.70 at 3° from a and 1.41 along b, with a root mean square of 1.80.", "The resistivity times λ is 39.5 × 10⁻¹⁶ Ω m² at 3° from c, 54.5 at 3° from the normal to the bc plane and 75.5 along b, with a harmonic mean of 52.8.", "The mean plasma frequency is 1.57 eV for the majority spin and 0.87 eV for the minority spin, which add in squares. In these sums the two spins have 0.30 and 0.02 states per eV and atom, with root-mean-square velocities of 2.81 and 6.29 × 10⁵ m/s. With one relaxation time, the current's spin polarisation is 53%, in favour of the majority spin.", "The remaining notes are on the crystal's structure and ground state.", "The ground state's Fermi level lies about 0.6 eV below a gap of about 0.6 eV, with 1 hole between them for every 12 atoms."]}, "run_times": {"this_property": ["r²SCAN+rVV10 single point with band energies, 9 runs (12 atoms, 384 k-points, spin-polarised): from 1.8 min (bands at 77 k-points) to 5.3 min (bands at 320 k-points) on 16 vCPUs (Intel Xeon), summing to 38 min.", "BoltzTraP2, band interpolation and Boltzmann transport, 4 runs (12 atoms): from 2 s (5 bands, 77 irreducible k-points) to 8 s (6 bands, 1,488 irreducible k-points) on 4 vCPUs (AMD EPYC), summing to 15 s.", "Together these used 10 vCPU-hours."]}}